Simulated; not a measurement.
{"formula": "V4Co2N", "space_group": "Fd-3m", "property": "magnetic ground state among collinear orders", "method": {"name": "r²SCAN", "program": "dft", "known_error": "On metals of V to Ni other than oxides and halides in our tests, it told rightly whether a magnet has a net moment or is an antiferromagnet in 82 of 96, made strong magnets' net moments 14% too large on average, and gave moments to 13 of 22 that have no magnetic order. Its competing phases and elements may have used one too. Put on one zero, their energies agreed within 0.13 meV per atom in nine of ten, but about one magnetic run in fifty ended in another state."}, "notes": ["The moments are spins alone, and a site's is that within a sphere whose radius is about 0.4 of its atom's shortest bond.", "A label such as V1 counts that element's sites, in the structure's order.", "Moments that are too large can reverse the polarisation's sign, as they do in iron.", "In our tests r²SCAN made most magnetic metals' net moments too large, a few by over half. A weak moment can be several times too large, and even a large one may not be real."], "caution": "Some of these results are doubtful; see the notes after them.", "structure": {"origin_choice": 2, "cell": {"a": 10.775}, "sites": [["V", "16c", 0, 0, 0], ["V", "48f", 0.4396, 0.125, 0.125], ["Co", "32e", 0.2083, 0.2083, 0.2083], ["N", "16d", 0.5, 0.5, 0.5]], "relaxed_in": "r²SCAN", "starting_structure": "a calculated one from the Materials Project"}, "values": {"magnetic_order": "ferromagnetic", "kind_of_order_is_decided_in_this_method": true, "net_moment_μB_per_formula_unit": 3.38, "magnetisation_T": 0.5, "site_moments_μB": {"V1": -0.24, "V2": 0.37, "Co": 1.23, "N": -0.04}, "spin_polarisation_at_fermi_level_percent": -48, "list_of_orders": [{"order": "parallel spins", "energy_meV_per_magnetic_atom": 0}, {"order": "spins opposed in half of the Co–Co pairs at 2.54 Å, 1/4 of the Co–V2 pairs at 2.80 Å and 1/4 of the V2–V2 pairs at 4.03 Å", "energy_meV_per_magnetic_atom": 33}, {"order": "spins opposed in none of the Co–Co pairs at 2.54 Å, all of the Co–V2 pairs at 2.80 Å and all of the V2–V2 pairs at 4.03 Å (0.3 μB on V)", "energy_meV_per_magnetic_atom": 70}]}, "ground_state": {"method": "r²SCAN", "program": "dft", "energy_above_hull_meV_per_atom": 3}, "notes_on_the_results": {"notes": ["By their coarse meshes of k-points, the list's energies can be several meV off.", "The polarisation is averaged over about 0.1 eV, and is negative since it favours the minority spin.", "The pairs that N bridges at over 140° are V–N–V at 4.03 Å (180°), all parallel.", "This is the lowest state found from 12 collinear starts. The list's distances and energies, per Co, are from rougher runs with fewer k-points, on the structure relaxed from parallel spins. With the two compared states relaxed and with the full k-points, the best other state lies 27 meV per Co higher. The list leaves out the state without moments, which lies at +169."]}}